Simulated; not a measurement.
{"formula": "SmCu3Mn4O12", "space_group": "Im-3", "property": "magnetic moments under pressure", "method": {"name": "r²SCAN+U (U = 1.7 eV on Mn), from cells of slightly less and more volume with the shape and atoms relaxed, at 0 K", "program": "our DFT code", "known_error": "In our tests of r²SCAN on three strongly magnetic metals, the net moment's fall with pressure was within 12% of the measured one in two of them, but three times too small in YFe₂, and in 29 crystals whose d ln m/d ln V was 1 or more, another meta-GGA found no magnetic order in half, and typically differed by a factor of two in the rest; none of those tests used our PAW files with 4f in the core."}, "notes": ["The remaining notes are on the crystal's structure and ground state.", "Sm is calculated as trivalent, with its 4f electrons held in the core, so their moment and levels are left out. Its PAW file is pslibrary's, regenerated with an added f projector that was set by agreement with VASP.", "r²SCAN binds monovalent Cu in oxides too weakly against divalent Cu and the metal, by about 0.1 eV for each Cu atom in our test against measurement. So it makes Cu₂O unstable against CuO and Cu, though the real one is stable.", "r²SCAN+U can choose the wrong magnetic order, or give one to a crystal that really has none."], "caution": "The crystal's structure or ground state is in some doubt; see the notes after the results.", "values": {"log_moment_slope_with_log_volume": 0.76, "hydrostatic_bulk_modulus_GPa": 218}, "structure": {"cell": {"a": 7.278}, "sites": [["Sm", "2a", 0, 0, 0], ["Cu", "6b", 0, 0.5, 0.5], ["Mn", "8c", 0.25, 0.25, 0.25], ["O", "24g", 0, 0.1785, 0.2996]], "relaxed_in": "r²SCAN+U (U = 1.7 eV on Mn)", "starting_structure": "a calculated one from the Materials Project"}, "ground_state": {"method": "r²SCAN+U", "program": "our DFT code", "energy_above_hull_meV_per_atom": 2, "magnetic_order_without_4f_moments": "ferrimagnetic"}, "notes_on_the_results": {"notes": ["With 2% less and more volume (steps of 0.02 in ln V), and the shape and atoms relaxed, in the same magnetic order, the pressure changes by +4.56 and −4.14 GPa, which is a bulk modulus of 218 GPa.", "The integral of the spin density's size, which is 0.85 μB per atom, changes by −1.47% when squeezed and by +1.57% when stretched, so d ln m/d ln V is 0.76. The net moment doesn't change.", "The remaining notes are on the crystal's structure and ground state.", "The crystal comes out as a metal with its U, which suits insulators: a U favours moments, and an order of charges or orbitals that would open a gap can be missed."]}, "run_times": {"this_property": ["Our DFT code, r²SCAN+U relaxation in a fixed cell, 3 runs (20 atoms, 8×8×8 k-mesh, spin-polarised): from 16 s (2 steps) to 30 s (3 steps) on 16 vCPUs (AMD EPYC), summing to 66 s."]}}